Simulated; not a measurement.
{"formula": "Ag4O3", "space_group": "C2/c", "property": "band gap", "method": {"name": "HSE06, without phonons or spin–orbit coupling", "program": "dft", "known_error": "In our tests HSE06 left no gap in two magnets that are measured to have one of about 1 eV or more."}, "notes": ["The calculation keeps the crystal's symmetry, so it could miss a gap that needs orbitals or charges to order, or atoms to pair.", "The remaining notes are on the crystal's structure and ground state.", "Without a U, r²SCAN can turn an insulating oxide or halide with moments into a metal."], "caution": "The crystal's structure or ground state is in some doubt; see the notes after the results.", "values": {"band_gap_eV": 0.0, "sizes_of_the_largest_moments_within_atomic_spheres_μB": {"Ag": 0.37, "O": 0.34}}, "structure": {"cell": {"a": 9.281, "b": 8.983, "c": 6.812, "beta": 127.71}, "sites": [["Ag", "4a", 0, 0, 0], ["Ag", "4b", 0, 0.5, 0], ["Ag", "4c", 0.25, 0.25, 0], ["Ag", "4d", 0.25, 0.25, 0.5], ["O", "4e", 0, 0.1451, 0.25], ["O", "8f", 0.2414, 0.3837, 0.2397]], "relaxed_in": "r²SCAN", "starting_structure": "a calculated one, made by putting other elements into a structure from the Materials Project or the Crystallography Open Database and relaxing it with the learned potential PET-OMat"}, "ground_state": {"method": "r²SCAN", "program": "dft", "energy_above_hull_meV_per_atom": 17, "band_gap_eV": 0.0, "magnetic_order": "antiferromagnetic"}, "notes_on_the_results": {"notes": ["The bands touch, cross or nearly do, so any gap is under 0.05 eV.", "The band edges aren't followed once the gap has closed, so how far the bands overlap or have crossed is unknown.", "The remaining notes are on the crystal's structure and ground state.", "The crystal's relaxation began in space group I4_1/amd with 14 atoms in the primitive cell, and didn't keep that symmetry.", "DFT often gives a metal weak moments that the real one lacks, so this one's may not be real.", "Against the structure on which the magnetic orders were first compared, the lowest one's relaxation strains the crystal by up to 5.0% and shifts atoms by up to 0.18 Å."]}, "run_times": {"this_property": ["HSE06 single point with band energies (28 atoms, 45 k-points, bands at 13 k-points, spin-polarised): 2.0 min on 32 vCPUs (AMD EPYC).", "PBEsol+U single point (28 atoms, 6 k-points, spin-polarised): 50 s on 4 vCPUs (Intel Xeon Platinum 8488C).", "HSE06 single point (28 atoms, 45 k-points, spin-polarised): 2.0 min on 32 vCPUs (AMD EPYC).", "Together these used 2.2 vCPU-hours."]}}